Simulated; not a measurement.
{"formula": "CoVSe3", "space_group": "Ama2", "property": "one free layer's structure and bands, and the energy to peel it off the crystal", "method": {"name": "r²SCAN+rVV10, with HSE06 for the gap that is marked so", "program": "dft", "known_error": "Layers with moments or a Hubbard U are all but untested against measurement, and in our tests of r²SCAN+rVV10 on others its exfoliation energies lay within the wide scatter of measurements for three crystals and 35% under the one measurement for a fourth, the gaps of 11 monolayers were on average a fifth narrower than tunnelling spectra give on a substrate (which itself narrows them), and the ionisation energies of three dichalcogenides were within 0.15 eV of the usual values on a substrate, so that with the narrow gaps their affinities came out 0.4 to 0.6 eV too large, while wide-gap BN's ionisation energy was 1.5 eV too small. Those tests were all without HSE06."}, "notes": ["The gap is called direct or indirect in the zone of the layer's magnetic cell.", "X lies along the layer's a, and Y along its b.", "Here k is in the reciprocal vectors of the layer's cell.", "The layer's values leave out spin–orbit coupling.", "The free layer keeps the order of spins that it has within the crystal, and no other was tried.", "The crystal's spins or orbitals distort it. The bulk structure given here averages that out, but the layer keeps it, and its strain and contacts are counted from the distorted crystal.", "The shortest contact between the crystal's layers is Se–Se.", "The layer was relaxed with about 14 Å of vacuum between its images, keeping its symmetry, and wasn't tested for distortions or unstable vibrations. Its cell is converged to about 0.3% by its stress, with any steps made between relaxations in fixed cells.", "The space group and the ground state are the bulk crystal's, as are the sizes of the errors in the later notes, though their warnings about the method hold for the layer too.", "The remaining notes are on the crystal's structure and ground state.", "r²SCAN's large moments can open a gap in a chalcogenide or pnictide of Fe, Co or Ni that is really a metal, as FeSe is, though a real gap may also be over twice as wide.", "r²SCAN+rVV10 can choose the wrong magnetic order, or give one to a crystal that really has none."], "caution": "Some of these results are doubtful; see the notes after them.", "structure": {"free_layer": {"layer_group_in_its_standard_setting": "p2_111", "cell": {"a": 5.812, "b": 7.13, "gamma": 90.0}, "columns": ["element", "x", "y", "height_Å", "moment_within_its_sphere_μB"], "atoms": [["Co", 0.5764, 0.1175, -2.522, 1.93], ["Co", 0.5764, 0.6175, -2.522, -1.93], ["Co", 0.0764, 0.3825, 2.522, -1.93], ["Co", 0.0764, 0.8825, 2.522, 1.93], ["V", 0.923, 0.377, -1.704, 1.11], ["V", 0.923, 0.877, -1.704, -1.11], ["V", 0.423, 0.123, 1.704, -1.11], ["V", 0.423, 0.623, 1.704, 1.11], ["Se", 0.7119, 0.368, -3.78, -0.04], ["Se", 0.7119, 0.868, -3.78, 0.04], ["Se", 0.1828, 0.1246, -2.626, 0.07], ["Se", 0.1828, 0.6246, -2.626, -0.07], ["Se", 0.7282, 0.1257, -0.365, 0.02], ["Se", 0.7282, 0.6257, -0.365, -0.02], ["Se", 0.2282, 0.3743, 0.365, -0.02], ["Se", 0.2282, 0.8743, 0.365, 0.02], ["Se", 0.6828, 0.3754, 2.626, -0.07], ["Se", 0.6828, 0.8754, 2.626, 0.07], ["Se", 0.2119, 0.132, 3.78, 0.04], ["Se", 0.2119, 0.632, 3.78, -0.04]], "relaxed_in": "r²SCAN+rVV10"}, "bulk_crystal": {"cell": {"a": 3.577, "b": 21.245, "c": 5.803}, "sites": [["Co", "4b", 0.25, 0.1323, 0], ["V", "4b", 0.25, 0.3299, 0.1521], ["Se", "4b", 0.25, 0.1255, 0.3941], ["Se", "4b", 0.25, 0.2334, 0.845], ["Se", "4b", 0.25, 0.4268, 0.3669]], "relaxed_in": "r²SCAN+rVV10", "starting_structure": "a calculated one from the Alexandria database"}}, "values": {"exfoliation_energy_meV_per_Å2": 13.0, "exfoliation_energy_meV_per_atom": 27, "exfoliation_energy_from_a_better_stacking_meV_per_Å2": 23.8, "layer_band_gap_eV": 0.25, "layer_gap_is_direct": null, "layer_least_direct_gap_eV": 0.33, "layer_least_direct_gap_at": "a point 0.4 of the way from Γ to Y", "layer_band_gap_hse06_eV": 1.14, "layer_ionisation_energy_eV": 5.5, "layer_electron_affinity_eV": 5.24, "layer_magnetic_order": "antiferromagnetic", "layer_thickness_between_outermost_nuclei_Å": 7.56, "layer_strain_when_freed_percent": {"least": -0.3, "greatest": 0.2}, "layer_spacing_in_the_crystal_Å": 10.62, "shortest_contact_between_layers_Å": 3.57}, "ground_state": {"method": "r²SCAN+rVV10", "program": "dft", "energy_above_hull_meV_per_atom": 148, "magnetic_order": "antiferromagnetic"}, "notes_on_the_results": {"notes": ["By an estimate from runs of rigid layers, the crystal would gain 10.8 meV/Å² by sliding its layers to another stacking.", "The layer's gap comes out indirect, with its valence top at a point 0.4 of the way from Γ to Y and its conduction bottom at a point near k = (0.46, 0.5), but by under 0.1 eV, too little for the method to settle.", "In HSE06, by the DFT code, at the same positions and without spin–orbit coupling, the layer's gap is 1.14 eV. The crystal's gap in HSE06 is 0.96 eV.", "The cell given is the layer's magnetic one, with 2 times the area of its chemical cell.", "The remaining notes are on the crystal's structure and ground state.", "In its magnetic order, a distortion strains the crystal by up to 0.6% and shifts atoms by up to 0.04 Å, which is averaged out in the structure that is given."]}, "run_times": {"this_property": ["r²SCAN+rVV10 single point, 33 runs (20 atoms, spin-polarised): from 25 s to 2.3 min (both of those: 120 k-points) on 16 vCPUs, summing to 43 min.", "r²SCAN+rVV10 relaxation in a fixed cell, 4 runs (20 atoms, 30 k-points, spin-polarised, cell with vacuum): from 18 s (4 steps) to 2.0 min (5 steps) on 16 vCPUs, summing to 4.0 min.", "r²SCAN+rVV10 single point with band energies, 3 runs (20 atoms, 30 k-points, spin-polarised, cell with vacuum): from 2.6 min (bands at 33 k-points) to 3.6 min (bands at 73 k-points) on 16 vCPUs (Intel Xeon), summing to 9.9 min.", "HSE06 single point with band energies, 6 runs (20 atoms, spin-polarised): from 2.2 min (25 k-points, bands at 6 k-points) to 6.3 min (12 k-points, bands at 7 k-points, cell with vacuum) on 32 vCPUs (Intel Xeon), summing to 22 min.", "PBEsol+U single point, 6 runs (20 atoms, 6 k-points, spin-polarised): 17 to 36 s each on 4 vCPUs (Intel Xeon), summing to 2.6 min.", "PBEsol+U search for the lowest filling of the orbitals (20 atoms, 6 k-points, spin-polarised, light settings): 5.8 min on 4 vCPUs (Intel Xeon).", "Together these used 27 vCPU-hours."]}}